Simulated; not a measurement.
{"formula": "Ba3CaGe2O8", "space_group": "P-3m1", "property": "point defect", "of": {"defect": "O vacancy", "site": ["O", "6i", 0.1744, 0.8256, 0.692]}, "method": {"name": "r²SCAN supercell at one k-point, searched from several starting structures in PBEsol, corrected for its size, and set against HSE06's band edges", "program": "VASP 6.6.1, with our DFT code for the band edges and the permittivity, and pydefect 0.10.1 for the correction", "known_error": "Seven anion vacancies' levels were 0.6 eV from measured ones on average; formation energies were 0.5 eV off for Schottky and Frenkel pairs, nearly all in halides, and a like calculation of neutral oxygen vacancies was 0.8 eV off."}, "notes": ["Only the nearest neighbours are listed, so longer bonds may be left out.", "The remaining notes are on the crystal's structure and ground state.", "The gap in r²SCAN is typically 20 to 30% too narrow, by our tests."], "caution": "Some of these results are doubtful; see the notes after them.", "values": {"stable_charges": null, "transition_levels": null, "formation_energy_with_fermi_level_at_valence_band_top_eV": null, "formation_energy_with_fermi_level_in_mid_gap_eV": null}, "structure": {"cell": {"a": 5.895, "c": 7.492}, "sites": [["Ba", "1a", 0, 0, 0], ["Ba", "2d", "1/3", "2/3", 0.3403], ["Ca", "1b", 0, 0, 0.5], ["Ge", "2d", "1/3", "2/3", 0.7861], ["O", "2d", "1/3", "2/3", 0.0158], ["O", "6i", 0.1744, 0.8256, 0.692]], "relaxed_in": "r²SCAN", "starting_structure": "a calculated one from the Alexandria database"}, "ground_state": {"method": "r²SCAN", "program": "our DFT code", "energy_above_hull_meV_per_atom": 0, "magnetic_order": "none"}, "notes_on_the_results": {"notes": ["By its imaginary polar vibration the perfect crystal would distort at 0 K, and these numbers are for the undistorted form.", "Charges from +2 to 0 were calculated, in a supercell of 56 atoms whose images lie 9.5 Å apart. There, at one mean-value k-point, away from Γ, VASP relaxed eight defect structures with PBEsol, and then, with r²SCAN, the best at each charge that the defect held. A relaxation stops, often at its first step in the second functional, once it is predicted to gain under 4 meV more in the first or 8 meV in the second, and that gain is counted. One that runs out of steps may have up to 50 meV left. The size correction (after Kumagai and Oba) uses a static permittivity taken as 13 to 95 by axis. In our DFT code's perturbation theory with r²SCAN a polar vibration is imaginary, at 55i cm⁻¹, so the crystal has no static permittivity of its own, and that vibration is taken as real and very soft. Of two sites it is on the one that is lowest at a charge of +2, by 0.92 eV in PBEsol. Its other charges were started only there, and on another site its levels may differ.", "The band edges are HSE06's, by our DFT code, 6.0 eV apart. Aligned by the mean electrostatic potential, HSE06's valence-band top lies 0.77 eV below r²SCAN's, and its conduction-band bottom 0.22 eV above r²SCAN's, whose gap is 5.00 eV with the supercell's settings. Unless it is said below, a deep level stays put while those edges move, so its depth changes by that edge's shift.", "The defect's levels aren't settled, since the perfect crystal itself gains by the distortion that the defect sets off.", "What follows is what came out all the same, and none of it is settled. Started from the distortion around one of the defect's states, the perfect supercell falls by 0.25 eV in PBEsol, and each state's energy may hold a gain of that kind. As the Fermi level rises through the gap, the defect's charge goes from +2 to 0. (+2/0) lies 2.66 eV above the valence-band top and 3.33 eV below the conduction-band bottom. It takes more than one electron at once (negative U), and there the charge +1 lies 0.20 eV higher.", "At a charge of +2, one O atom nearby moves 1.1 Å towards the site, and then has 2 Ge at 1.88 to 1.97 Å and 1 Ba at 2.74 Å, while 2 other O atoms move 0.6 to 0.8 Å. At a charge of 0, one O atom nearby moves 3.3 Å, to lie between two empty sites, and then has 1 Ge at 1.73 Å and 1 Ba at 2.51 Å, while one other O atom moves 2.9 Å towards the site.", "Formation energy, not settled: 0.05 eV with the Fermi level in mid-gap (−5.28 eV at the valence-band top and 0.05 eV at the conduction-band bottom), under the conditions of growth that favour the defect most, with a chemical potential, counted from the element at 0 K, of −3.49 eV for O, in equilibrium with elemental Ge, solid Ba₂GeO₄ from the Materials Project and solid CaO from the Materials Project. Under the conditions that favour it least, it costs 2.39 eV more. Where the energy is below zero, the defect would form until it had moved the Fermi level.", "At a charge of +2 the defect can capture an electron from the conduction-band bottom, which frees 3.13 eV. Its luminescence isn't settled, since its levels aren't, so these numbers are only for information. The atoms then rearrange, by 17.4 amu^½ Å in mass-weighted distance, and give 2.55 eV to phonons, so the emission peaks at 0.57 eV. Of that relaxation, 0.58 eV is the correction for the cell's size, mostly for the ions' polarisation beyond it. The motion and its forces are only those within the cell. An atom moves by 1.5 Å or more, so that distance is too long if a like site lies nearer. By the forces that set off that motion, the phonons' mean energy is 16 meV, and so the Huang–Rhys factor is 159. That makes the band 0.48 eV wide at half its height in the cold, and 0.87 eV at 300 K. The two states' parabolas cross 0.03 eV up, which is the classical barrier to capture without light. Any error in HSE06's gap passes into these energies. This capture is at the level (+2/+1), 2.86 eV above the valence-band top and 3.13 eV below the conduction-band bottom. That isn't among the levels above, since the state at a charge of +1 misses being stable by 0.20 eV where it comes nearest. In that state, with one unpaired electron and 89% of the atoms' spin on one Ge and three O, one O atom nearby moves 2.9 Å, to lie between two empty sites, and then has 1 Ge at 1.74 Å and 1 Ba at 2.52 Å, while one other O atom moves 2.8 Å towards the site.", "No run was made at a negative charge, since the search stops where PBEsol shows no level of the defect's own for more electrons, so such a state isn't ruled out."]}, "run_times": {"this_property": ["Our DFT code, r²SCAN single point (14 atoms, 48 k-points): 6 s on 4 vCPUs (AMD EPYC).", "Our DFT code, HSE06 single point with band energies (14 atoms, 36 k-points, bands at 1 k-point): 33 s on 16 vCPUs (AMD EPYC).", "Our DFT code, r²SCAN single point with band energies (14 atoms, 100 k-points, bands at 4 k-points): 10 s on 4 vCPUs (AMD EPYC).", "Our DFT code, r²SCAN DFPT Γ-point phonons, permittivity and Born charges with their ground state (14 atoms, 48 k-points, further k-points of its own for the field's response): 26 s on 16 vCPUs (AMD EPYC).", "pydefect, finite-size charge corrections, 18 runs: 2 to 7 s each on 4 vCPUs, summing to 59 s.", "Its runs, timed or not, include those on the perfect crystal, and any on an element, but not those behind its hull of competing phases."]}}